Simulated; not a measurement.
{"formula": "YBiTeO6", "space_group": "P-31c", "property": "electric field gradients and quadrupole couplings", "method": {"name": "r²SCAN", "program": "dft", "known_error": "In our tests on 74 crystals, 83 quadrupole couplings of various elements lay typically 10% from the measured ones, and within 25% four times in five, though small ones can be far off."}, "notes": ["The gradients are for atoms at rest. Vzz is the tensor's principal value of largest size. A coupling is the size of eQVzz/h, for the isotope's tabulated quadrupole moment Q (Stone, IAEA, INDC(NDS)-0833, 2021, and for Bi arXiv:2503.19488). The gradients are calculated with harder PAW data than usual, which can change the gradients at elements other than Bi by about a tenth.", "Spin–orbit coupling is left out, which can move the gradients at and beside Bi and Te. In our tests it moved some heavy elements' by next to nothing, and Bi's in Bi₂Se₃ by over half.", "The remaining notes are on the crystal's structure and ground state.", "With spin–orbit coupling a gap in r²SCAN is usually too narrow, so it needn't be nearer the real one than the gap without."], "structure": {"cell": {"a": 5.591, "c": 9.497}, "sites": [["Y", "2c", "1/3", "2/3", 0.25], ["Bi", "2b", 0, 0, 0], ["Te", "2d", "2/3", "1/3", 0.25], ["O", "12i", 0.0435, 0.3811, 0.6365]], "relaxed_in": "r²SCAN", "starting_structure": "a calculated one from the Alexandria database"}, "values": {"sites": {"Y": {"Vzz_1e21_V_per_m2": 10.6, "asymmetry": 0.0}, "Bi": {"Vzz_1e21_V_per_m2": -1.64, "asymmetry": 0.0, "Vzz_axis": "along c", "isotope": "209Bi", "quadrupole_coupling_size_MHz": 16.7, "highest_NQR_line_MHz": 2.79}, "Te": {"Vzz_1e21_V_per_m2": 2.35, "asymmetry": 0.0}, "O": {"Vzz_1e21_V_per_m2": 11.5, "asymmetry": 0.36, "isotope": "17O", "quadrupole_coupling_size_MHz": 7.14, "highest_NQR_line_MHz": 2.09}}}, "ground_state": {"method": "r²SCAN", "program": "dft", "energy_above_hull_meV_per_atom": 94, "magnetic_order": "none"}, "notes_on_the_results": {"notes": ["By Löwdin's projections, Bi's p orbital along the axis of Vzz holds 0.49 electrons, and the two across it 0.48 each on average. These counts move charge from anions to cations, so they compare only between sites with like neighbours, and to about 0.03 electron. In our tests an imbalance of under 0.2 electron followed the gradient poorly.", "The remaining notes are on the crystal's structure and ground state.", "Without spin–orbit coupling, a wide gap in r²SCAN of an oxide of Bi is typically within about 10% of the measured edge of absorption."]}, "run_times": {"this_property": ["r²SCAN single point with electric field gradients (18 atoms, 196 k-points, 800 eV cutoff): 32 s on 4 vCPUs (AMD EPYC).", "r²SCAN single point (18 atoms, 196 k-points): 21 s on 4 vCPUs (AMD EPYC).", "Together these used 3.5 vCPU-minutes."]}}